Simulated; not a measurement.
{"formula": "Ag4Zn", "space_group": "Immm", "property": "Bader charges", "method": {"name": "r²SCAN, with Bader's analysis of the density", "program": "our DFT code", "known_error": "In our tests on over 100 crystals, our DFT code's and VASP's mean charges of an element differed by 0.01 e in the median, and by about 0.3 e at most, in perchlorates, where our DFT code's match a calculation with all the electrons."}, "notes": ["Sites are numbered by element in the order of the structure's list, and are given only where an element's atoms differ by 0.05 e or more.", "A Bader charge is not an oxidation state: in a salt it's usually smaller, and in an alloy it also counts how the atoms share the space.", "Our own script averages the atoms' charges, and gives any maximum of the density on a bond between two like atoms of a non-metal or metalloid to those atoms.", "Electrons between the atoms, as in an electride, count as an atom's unless the density has a maximum there."], "values": {"mean_charges_e": {"Ag": -0.07, "Zn": 0.29}, "charges_of_unlike_sites_e": {"Ag1": -0.03, "Ag2": -0.12}, "mean_basin_volumes_Å3": {"Ag": 17.3, "Zn": 13.9}}, "structure": {"cell": {"a": 2.899, "b": 3.946, "c": 14.548}, "sites": [["Ag", "4i", 0, 0, 0.1986], ["Ag", "4i", 0, 0, 0.4042], ["Zn", "2a", 0, 0, 0]], "relaxed_in": "r²SCAN", "starting_structure": "a calculated one from the Alexandria database"}, "ground_state": {"method": "r²SCAN", "program": "our DFT code", "energy_above_hull_meV_per_atom": 17, "magnetic_order": "none"}, "run_times": {"this_property": ["Our DFT code, r²SCAN single point with Bader charges (5 atoms, 1,200 k-points): 22 s on 4 vCPUs (AMD EPYC)."]}}